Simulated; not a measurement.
{"formula": "AuGeF6", "space_group": "P-1", "property": "refractive index and optical absorption", "method": {"name": "r²SCAN+rVV10 by independent particles, moved to HSE06's gap, without excitons, local fields, phonons or spin–orbit coupling", "program": "dft", "known_error": "We have no test on magnets, and in our tests on 54 other crystals with direct gaps over 1.2 eV, it missed the refractive index measured below the gap by 3% on average."}, "notes": ["In a magnet one shift for all transitions is crude, and those within an ion's own shell, which colour many such crystals, are missing. Local fields would lower the index and the absorption most for light polarised perpendicular to its layers. In our tests on four layered semiconductors, that index less the one within the layers was 0.2 to 0.6 too high, so a large birefringence may be half the real one, and a small one many times too small or of the wrong sign. If p, d or f levels of Au form a band edge, spin–orbit coupling mixes them, which can brighten a weak or forbidden transition, though not one that parity forbids, and can shrink the spread between polarisations.", "Spin–orbit coupling, which is left out, narrows the band gap by an estimated 0.15 eV, and may move the onsets by as much.", "The onsets share the error of HSE06's gap. We have no test on such magnets, and in our tests on 44 magnetic insulators of 3d metals HSE06 missed the measured gap by 0.7 eV on average.", "The remaining notes are on the crystal's structure and ground state.", "Without a U, the gap in r²SCAN+rVV10 of a compound with moments on an open d shell can be several times too narrow.", "With spin–orbit coupling a gap in r²SCAN+rVV10 is usually too narrow, so it needn't be nearer the real one than the gap without.", "r²SCAN+rVV10 can choose the wrong magnetic order, or give one to a crystal that really has none."], "structure": {"cell": {"a": 4.89, "b": 5.039, "c": 5.246, "alpha": 112.45, "beta": 91.29, "gamma": 117.49}, "sites": [["Au", "1a", 0, 0, 0], ["Ge", "1f", 0.5, 0, 0.5], ["F", "2i", 0.1396, 0.6318, 0.3044], ["F", "2i", 0.2952, 0.1719, 0.7411], ["F", "2i", 0.4416, 0.181, 0.2735]], "relaxed_in": "r²SCAN+rVV10", "starting_structure": "a calculated one from the Alexandria database"}, "values": {"refractive_index_at_long_wavelengths": 1.61, "electronic_permittivity": 2.6, "refractive_index_at_589_nm": 1.64, "refractive_index_at_589_nm_by_polarisation": {"at 25° from b": 1.56, "at 10° from c": 1.67, "at 28° from a": 1.68}, "birefringence_at_long_wavelengths": 0.113, "birefringence_at_589_nm": 0.127, "abbe_number": 31, "onset_of_direct_absorption_at_1_per_μm_eV": 3.22, "onset_above_band_gap_eV": 0.04, "onset_of_direct_absorption_at_10_per_μm_eV": 3.25, "direct_absorption_at_589_nm_per_μm": 0, "efficiency_of_an_ideal_solar_cell_0.5_μm_thick_by_direct_absorption_percent": 1.2}, "ground_state": {"method": "r²SCAN+rVV10", "program": "dft", "energy_above_hull_meV_per_atom": 0, "magnetic_order": "antiferromagnetic"}, "notes_on_the_results": {"notes": ["Every transition is moved up by 1.60 eV, which makes the least direct gap 3.22 eV, as in HSE06. The band gap in HSE06 is 3.18 eV, and without phonons nothing is absorbed between the two.", "The transition across r²SCAN+rVV10's least direct gap is forbidden or nearly so: its Kane energy 2|p|²/m is under 0.01 eV. No transition at that point up to 3.0 eV higher has a mean Kane energy of 1 eV. But absorption is strong just above that gap, so the transition across the least direct gap doesn't describe the edge.", "Some polarisation reaches 1 per μm at 3.22 eV, and each has done so by 3.54 eV. But they don't all reach it at once until 5.46 eV.", "Up to 10 eV, the mean ε₂, smoothed, has peaks of 0.15 at 4.7 eV, 0.92 at 5.5 eV, 1.4 at 6.7 eV and 1.3 at 8.8 eV.", "Sunlight (AM1.5G) offers 1.1 mA/cm² above the band gap of 3.18 eV, of which a film 500 nm thick on a mirror, with no reflection at its front, absorbs 0.4. With only the radiative loss of a perfect absorber with that gap, a film's efficiency would be 1.2%."]}, "run_times": {"this_property": ["HSE06 single point with band energies (16 atoms, 40 k-points, bands at 6 k-points, spin-polarised): 71 s on 16 vCPUs (AMD EPYC).", "r²SCAN+rVV10 single point with independent-particle optics, 2 runs (16 atoms, 216 k-points, spin-polarised): 50 s (1 k-point for the optics, 23 empty bands) and 11 min (46 empty bands) on 16 vCPUs (AMD EPYC).", "Together these used 3.3 vCPU-hours."]}}